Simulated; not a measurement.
{"material": "amorphous Si₀.₉Sc₀.₁O₁.₉₅ on Si", "family": "amorphous insulators on silicon, germanium and other cubic channels", "design": {"channel": "Si", "host": "Si", "guest": "Sc", "share": 0.1, "nitrogen": 0}, "what": "one periodic stack of amorphous Si₀.₉Sc₀.₁O₁.₉₅ and Si(001), with two interfaces", "formula": "Sc4O100Si127", "method": "A stack is periodic, with two abrupt interfaces on Si(001), and has no native oxide, interlayer, hydrogen or fixed charge. The insulator has just enough extra anions to take the electrons of the faces' cut bonds. The insulator was melted and quenched between the faces by the learned potential PET-MAD, with every mass set to 25 u, under restraints that keep the channel whole, its back bonds free of anions, the anions apart and the film unpolarised. Then r²SCAN relaxed it for up to about eight steps at one k-point, with the channel's inner planes held, and lined up the two sides by the potentials at their atoms. The insulator's edges are medians over 6 cells of the glass alone, which PET-MAD quenched and r²SCAN relaxed. They are from PBE0 with 1/ε∞ of exact exchange, in one snapshot of PET-MAD's zero-point and 300 K vibrations. The channel's edges are HSE06's at r²SCAN's lattice, with the valence edge raised as spin–orbit coupling raises r²SCAN's. The code is our DFT code, but for the channel's lattice and spin–orbit shift and the glass's ε∞, which are VASP's.", "check_against_measurements": {"summary": "This method failed its check, against internal photoemission from one group on 12 channels and photoemission from seven groups on silicon. Between channels, a change in the insulator's conduction edge over the channel's valence edge was 0.68 eV off (root mean square), where 0.5 was allowed and predicting no change gives 0.70. A change of insulator was 0.69 eV off for electrons, against 0.64, and 0.87 for holes, against 0.92. Without silica, both were about twice as far off as predicting no change. Against internal photoemission, the conduction edges of insulators other than silica lay 0.5 eV too low on silicon, on average, and 0.5 eV too high on germanium. Barriers for holes were 0.7 eV too high on average, and Al₂O₃'s and HfO₂'s on silicon 0.9 to 2.3 eV too high. Nine of the alloy channels weren't compared, SiGe among them. The channel's gap, which the barrier for electrons subtracts, is unchecked, as are the density, the permittivity and the bonds.", "properties": {}}, "caveats": ["The potential feels no long-range field, and it sets where the ions near the interface end up, and so the interface's dipole. Melting eight pairs again in r²SCAN moved their mean barriers by up to 0.7 eV, and the standard errors leave that out.", "A stack has a gap if r²SCAN gives it over 0.3 eV at its one k-point. The others are averaged in, and the mean is unsound if they are the majority.", "By our own rule, a cell is partly crystallised if its cations' strongest Bragg peak is over half a perfect crystal's. Glassy ones have 0.15 to 0.4 of it, and some lie between.", "The hybrid's gaps of these glasses can miss those of real films by about 2 eV either way. Silica's is 9.9 eV against a measured 8.9 (Afanas'ev and Stesmans, 2000)."], "against_photoemission": "This very pair wasn't compared. In the check's SiO₂ on Si, the insulator's conduction edge over the channel's valence edge is 0.11 eV below the median of 3 series of measurements (whose values span 0.2 eV), and the barrier for holes is 1.13 eV above the median of 5 series of measurements (whose values span 0.5 eV). This design may miss by another amount.", "this_stack": {"electron_barrier_ev": 3.356, "hole_barrier_ev": 4.654, "r2scan_gap_at_one_k_point_ev": 0.79}, "mean_of_all_stacks": {"electron_barrier_ev": 2.849, "hole_barrier_ev": 5.161, "percent_with_a_gap": 90.0}, "partly_crystallised": false, "strongest_bragg_peak_of_the_cations": 0.207, "mean_atom_of_the_channel_faces": {"bonds_to_insulator_anions": 2.0, "bonds_to_insulator_cations": 0.0, "bonds_along_the_face": 0.0, "share_with_under_four_bonds": 0.062}, "largest_force_left_ev_angstrom": 0.087, "quench_ps": 13.8, "structure_from_learned_potential": {"lattice_angstrom": [[10.88, 0.0, 0.0], [0.0, 10.88, 0.0], [0.0, 0.0, 31.993]], "sites_fractional": [["Si", 0.9946, 0.0052, 0.4243], ["Si", 0.2091, 0.2087, 0.4275], ["Si", 0.0257, 0.5072, 0.4244], ["Si", 0.2116, 0.7204, 0.4088], ["Si", 0.5339, 0.0222, 0.4307], ["Si", 0.7224, 0.2515, 0.4288], ["Si", 0.4959, 0.5235, 0.4264], ["Si", 0.7225, 0.7075, 0.4235], ["Si", 0.1278, 0.3645, 0.3818], ["Si", 0.3732, 0.1164, 0.3891], ["Si", 0.1068, 0.8777, 0.3789], ["Si", 0.3755, 0.6266, 0.3778], ["Si", 0.6087, 0.3786, 0.3845], ["Si", 0.8646, 0.1342, 0.3855], ["Si", 0.6287, 0.8727, 0.386], ["Si", 0.8706, 0.6064, 0.3832], ["Si", 0.9954, 0.2481, 0.3402], ["Si", 0.2511, 0.9982, 0.3415], ["Si", 0.9886, 0.7391, 0.3395], ["Si", 0.2476, 0.494, 0.339], ["Si", 0.4915, 0.2452, 0.3425], ["Si", 0.7495, 0.0003, 0.3417], ["Si", 0.503, 0.7573, 0.3398], ["Si", 0.7427, 0.4913, 0.34], ["Si", 0.125, 0.125, 0.2975], ["Si", 0.375, 0.375, 0.2975], ["Si", 0.125, 0.625, 0.2975], ["Si", 0.375, 0.875, 0.2975], ["Si", 0.625, 0.125, 0.2975], ["Si", 0.875, 0.375, 0.2975], ["Si", 0.625, 0.625, 0.2975], ["Si", 0.875, 0.875, 0.2975], ["Si", 0.0, 0.0, 0.255], ["Si", 0.25, 0.25, 0.255], ["Si", 0.0, 0.5, 0.255], ["Si", 0.25, 0.75, 0.255], ["Si", 0.5, 0.0, 0.255], ["Si", 0.75, 0.25, 0.255], ["Si", 0.5, 0.5, 0.255], ["Si", 0.75, 0.75, 0.255], ["Si", 0.125, 0.375, 0.2125], ["Si", 0.375, 0.125, 0.2125], ["Si", 0.125, 0.875, 0.2125], ["Si", 0.375, 0.625, 0.2125], ["Si", 0.625, 0.375, 0.2125], ["Si", 0.875, 0.125, 0.2125], ["Si", 0.625, 0.875, 0.2125], ["Si", 0.875, 0.625, 0.2125], ["Si", 0.0, 0.25, 0.17], ["Si", 0.25, 0.0, 0.17], ["Si", 0.0, 0.75, 0.17], ["Si", 0.25, 0.5, 0.17], ["Si", 0.5, 0.25, 0.17], ["Si", 0.75, 0.0, 0.17], ["Si", 0.5, 0.75, 0.17], ["Si", 0.75, 0.5, 0.17], ["Si", 0.125, 0.125, 0.1275], ["Si", 0.375, 0.375, 0.1275], ["Si", 0.125, 0.625, 0.1275], ["Si", 0.375, 0.875, 0.1275], ["Si", 0.625, 0.125, 0.1275], ["Si", 0.875, 0.375, 0.1275], ["Si", 0.625, 0.625, 0.1275], ["Si", 0.875, 0.875, 0.1275], ["Si", 0.0027, 0.9976, 0.0854], ["Si", 0.2551, 0.2536, 0.081], ["Si", 0.0107, 0.4874, 0.0843], ["Si", 0.2583, 0.7419, 0.0856], ["Si", 0.4993, 0.004, 0.0846], ["Si", 0.7585, 0.2449, 0.0837], ["Si", 0.5018, 0.5018, 0.0837], ["Si", 0.7497, 0.7534, 0.0877], ["Si", 0.1282, 0.3705, 0.0332], ["Si", 0.3933, 0.1341, 0.038], ["Si", 0.1356, 0.8682, 0.0459], ["Si", 0.3895, 0.6369, 0.039], ["Si", 0.6385, 0.381, 0.0434], ["Si", 0.8968, 0.1306, 0.0406], ["Si", 0.6351, 0.887, 0.0448], ["Si", 0.8837, 0.6257, 0.0504], ["Si", 0.0507, 0.2051, 0.9804], ["Si", 0.2473, 0.0051, 0.006], ["Si", 0.9879, 0.759, 0.0065], ["Si", 0.2602, 0.52, 0.9964], ["Si", 0.5557, 0.2469, 0.9947], ["Si", 0.7898, 0.977, 0.0033], ["Si", 0.5409, 0.757, 0.9967], ["Si", 0.7373, 0.5419, 0.0076], ["O", 0.5765, 0.1273, 0.8328], ["Si", 0.0067, 0.8254, 0.571], ["Si", 0.5221, 0.2884, 0.5587], ["O", 0.9213, 0.7802, 0.5323], ["O", 0.5538, 0.3365, 0.6052], ["Si", 0.7826, 0.2153, 0.9369], ["Sc", 0.7181, 0.6722, 0.791], ["Sc", 0.4964, 0.8207, 0.8492], ["O", 0.5228, 0.026, 0.7599], ["O", 0.6296, 0.1356, 0.4364], ["O", 0.904, 0.4352, 0.7019], ["O", 0.2553, 0.0189, 0.5938], ["O", 0.1117, 0.3923, 0.6686], ["O", 0.4078, 0.1936, 0.5672], ["O", 0.4992, 0.3031, 0.952], ["Si", 0.2183, 0.1987, 0.9047], ["O", 0.4432, 0.5498, 0.6149], ["Si", 0.5207, 0.8818, 0.7474], ["Si", 0.0465, 0.3021, 0.8396], ["O", 0.8697, 0.5372, 0.775], ["O", 0.1657, 0.7188, 0.7406], ["O", 0.2982, 0.4017, 0.7765], ["Si", 0.5902, 0.9255, 0.5191], ["O", 0.2925, 0.5944, 0.8271], ["Si", 0.3581, 0.4858, 0.5138], ["Si", 0.8148, 0.4197, 0.88], ["O", 0.6961, 0.4377, 0.8503], ["O", 0.0778, 0.1397, 0.6819], ["O", 0.6469, 0.8917, 0.6287], ["Si", 0.8577, 0.6422, 0.928], ["O", 0.9331, 0.0643, 0.7456], ["O", 0.4056, 0.7728, 0.5982], ["Si", 0.3669, 0.5265, 0.7895], ["O", 0.332, 0.2915, 0.8948], ["O", 0.3853, 0.8412, 0.7312], ["Si", 0.5692, 0.5163, 0.8533], ["O", 0.3829, 0.8326, 0.8961], ["O", 0.4925, 0.2936, 0.7416], ["O", 0.1232, 0.6245, 0.4325], ["O", 0.8494, 0.0916, 0.6696], ["O", 0.9884, 0.6974, 0.9497], ["Si", 0.9353, 0.7744, 0.6632], ["Si", 0.3508, 0.2773, 0.7559], ["Si", 0.5557, 0.4637, 0.6302], ["O", 0.1518, 0.257, 0.9458], ["O", 0.6585, 0.9341, 0.876], ["O", 0.2614, 0.2491, 0.7171], ["O", 0.9955, 0.442, 0.4674], ["O", 0.1894, 0.6415, 0.9759], ["O", 0.4875, 0.4767, 0.8933], ["O", 0.8257, 0.2827, 0.7628], ["Si", 0.656, 0.8041, 0.6691], ["O", 0.5415, 0.787, 0.5273], ["O", 0.222, 0.4441, 0.5249], ["O", 0.5602, 0.9992, 0.5611], ["O", 0.2652, 0.2232, 0.6362], ["O", 0.2627, 0.0565, 0.9061], ["O", 0.7698, 0.358, 0.9232], ["O", 0.8251, 0.3002, 0.6253], ["Si", 0.346, 0.128, 0.6082], ["O", 0.3102, 0.8661, 0.532], ["Si", 0.8112, 0.4348, 0.6039], ["O", 0.1569, 0.5967, 0.8957], ["O", 0.0609, 0.6696, 0.8248], ["Si", 0.4222, 0.6812, 0.6382], ["O", 0.8085, 0.5509, 0.9629], ["O", 0.11, 0.0956, 0.4329], ["O", 0.0072, 0.6444, 0.6769], ["O", 0.9219, 0.2482, 0.5244], ["Si", 0.7852, 0.3034, 0.5227], ["O", 0.5675, 0.7926, 0.7856], ["O", 0.9393, 0.4985, 0.6194], ["O", 0.7369, 0.9323, 0.51], ["O", 0.401, 0.4899, 0.4634], ["O", 0.8788, 0.5547, 0.8881], ["O", 0.6761, 0.2513, 0.6888], ["Si", 0.996, 0.4922, 0.6667], ["Si", 0.1526, 0.5745, 0.845], ["O", 0.3706, 0.6267, 0.5296], ["O", 0.7827, 0.7622, 0.9151], ["O", 0.7925, 0.7485, 0.6754], ["Si", 0.5936, 0.3545, 0.712], ["O", 0.1159, 0.4322, 0.8361], ["O", 0.6104, 0.6596, 0.8519], ["Si", 0.3032, 0.7166, 0.7237], ["O", 0.8102, 0.0883, 0.8174], ["O", 0.6078, 0.619, 0.4382], ["O", 0.7937, 0.4266, 0.5535], ["O", 0.0224, 0.222, 0.798], ["O", 0.5227, 0.4364, 0.6782], ["Si", 0.6879, 0.874, 0.9242], ["O", 0.7556, 0.3222, 0.4718], ["O", 0.1216, 0.0726, 0.9882], ["O", 0.2187, 0.2604, 0.4735], ["O", 0.9308, 0.8064, 0.6136], ["O", 0.6236, 0.8764, 0.7111], ["O", 0.6792, 0.1231, 0.6165], ["O", 0.3831, 0.6099, 0.7485], ["Si", 0.8279, 0.4238, 0.7456], ["O", 0.6819, 0.4507, 0.7374], ["O", 0.9418, 0.9355, 0.4655], ["O", 0.7478, 0.1453, 0.894], ["Si", 0.4627, 0.0743, 0.8035], ["Si", 0.4067, 0.7581, 0.5472], ["O", 0.6508, 0.241, 0.5372], ["Si", 0.4104, 0.3853, 0.9234], ["O", 0.4565, 0.0573, 0.6332], ["Si", 0.8523, 0.8503, 0.4944], ["O", 0.3579, 0.1749, 0.7925], ["O", 0.1468, 0.7775, 0.5824], ["Si", 0.2884, 0.9157, 0.9209], ["O", 0.1213, 0.2063, 0.8675], ["Sc", 0.0846, 0.3372, 0.5075], ["Si", 0.1358, 0.6926, 0.9324], ["O", 0.9108, 0.3308, 0.8579], ["Si", 0.1751, 0.2538, 0.6759], ["O", 0.4072, 0.9576, 0.8265], ["Si", 0.9665, 0.0475, 0.6963], ["O", 0.5523, 0.7004, 0.6624], ["O", 0.7471, 0.9794, 0.9531], ["O", 0.314, 0.6893, 0.6726], ["O", 0.6962, 0.513, 0.6234], ["O", 0.9243, 0.1926, 0.9511], ["Si", 0.7021, 0.0758, 0.853], ["O", 0.501, 0.4924, 0.8089], ["O", 0.6865, 0.1906, 0.9757], ["O", 0.4685, 0.401, 0.5318], ["O", 0.327, 0.9312, 0.9702], ["O", 0.8461, 0.7763, 0.7806], ["O", 0.5707, 0.8153, 0.949], ["Sc", 0.0, 0.6877, 0.7688], ["O", 0.9876, 0.8987, 0.687], ["O", 0.3279, 0.4641, 0.9552], ["Si", 0.7573, 0.1937, 0.6512], ["O", 0.16, 0.8345, 0.9222], ["O", 0.5139, 0.9744, 0.4782], ["O", 0.8825, 0.859, 0.9979], ["O", 0.0643, 0.9566, 0.5524], ["Si", 0.8943, 0.1613, 0.7817], ["Si", 0.5836, 0.0141, 0.6107], ["O", 0.6214, 0.6305, 0.9972], ["O", 0.7971, 0.7431, 0.4654], ["Si", 0.2051, 0.9105, 0.5651]]}, "structure_after_r2scan": {"lattice_angstrom": [[10.88, 0.0, 0.0], [0.0, 10.88, 0.0], [0.0, 0.0, 31.993]], "sites_fractional": [["Si", 0.9911, 0.01, 0.4243], ["Si", 0.2057, 0.2108, 0.4279], ["Si", 0.0204, 0.5081, 0.4243], ["Si", 0.2022, 0.7203, 0.4075], ["Si", 0.53, 0.0242, 0.4292], ["Si", 0.717, 0.2516, 0.4281], ["Si", 0.4893, 0.5269, 0.4255], ["Si", 0.716, 0.7086, 0.4233], ["Si", 0.1247, 0.3656, 0.3824], ["Si", 0.3693, 0.1184, 0.3893], ["Si", 0.1022, 0.8823, 0.379], ["Si", 0.3705, 0.6301, 0.3771], ["Si", 0.6042, 0.3803, 0.3847], ["Si", 0.8616, 0.1376, 0.3856], ["Si", 0.6263, 0.8748, 0.3857], ["Si", 0.8659, 0.6082, 0.3835], ["Si", 0.9948, 0.2482, 0.3401], ["Si", 0.2501, 0.9985, 0.3413], ["Si", 0.9879, 0.7381, 0.3397], ["Si", 0.2453, 0.4926, 0.3389], ["Si", 0.4906, 0.2448, 0.3422], ["Si", 0.7498, 0.0006, 0.3416], ["Si", 0.5024, 0.7574, 0.3393], ["Si", 0.7412, 0.4907, 0.34], ["Si", 0.125, 0.125, 0.2975], ["Si", 0.375, 0.375, 0.2975], ["Si", 0.125, 0.625, 0.2975], ["Si", 0.375, 0.875, 0.2975], ["Si", 0.625, 0.125, 0.2975], ["Si", 0.875, 0.375, 0.2975], ["Si", 0.625, 0.625, 0.2975], ["Si", 0.875, 0.875, 0.2975], ["Si", 0.0, 0.0, 0.255], ["Si", 0.25, 0.25, 0.255], ["Si", 0.0, 0.5, 0.255], ["Si", 0.25, 0.75, 0.255], ["Si", 0.5, 0.0, 0.255], ["Si", 0.75, 0.25, 0.255], ["Si", 0.5, 0.5, 0.255], ["Si", 0.75, 0.75, 0.255], ["Si", 0.125, 0.375, 0.2125], ["Si", 0.375, 0.125, 0.2125], ["Si", 0.125, 0.875, 0.2125], ["Si", 0.375, 0.625, 0.2125], ["Si", 0.625, 0.375, 0.2125], ["Si", 0.875, 0.125, 0.2125], ["Si", 0.625, 0.875, 0.2125], ["Si", 0.875, 0.625, 0.2125], ["Si", 0.0, 0.25, 0.17], ["Si", 0.25, 0.0, 0.17], ["Si", 0.0, 0.75, 0.17], ["Si", 0.25, 0.5, 0.17], ["Si", 0.5, 0.25, 0.17], ["Si", 0.75, 0.0, 0.17], ["Si", 0.5, 0.75, 0.17], ["Si", 0.75, 0.5, 0.17], ["Si", 0.125, 0.125, 0.1275], ["Si", 0.375, 0.375, 0.1275], ["Si", 0.125, 0.625, 0.1275], ["Si", 0.375, 0.875, 0.1275], ["Si", 0.625, 0.125, 0.1275], ["Si", 0.875, 0.375, 0.1275], ["Si", 0.625, 0.625, 0.1275], ["Si", 0.875, 0.875, 0.1275], ["Si", 0.9987, 0.9999, 0.0855], ["Si", 0.2535, 0.2566, 0.0806], ["Si", 0.0101, 0.4887, 0.0844], ["Si", 0.2564, 0.7428, 0.0859], ["Si", 0.4971, 0.0055, 0.0847], ["Si", 0.7561, 0.2464, 0.0837], ["Si", 0.5, 0.504, 0.0839], ["Si", 0.7487, 0.7544, 0.088], ["Si", 0.126, 0.3752, 0.0325], ["Si", 0.3898, 0.1352, 0.0376], ["Si", 0.1329, 0.8705, 0.0472], ["Si", 0.3865, 0.6384, 0.0391], ["Si", 0.6343, 0.382, 0.0433], ["Si", 0.8911, 0.1316, 0.0397], ["Si", 0.6316, 0.8863, 0.0454], ["Si", 0.8811, 0.6255, 0.0509], ["Si", 0.0393, 0.2106, 0.9843], ["Si", 0.239, 0.0087, 0.0063], ["Si", 0.9825, 0.7643, 0.0087], ["Si", 0.2564, 0.525, 0.9963], ["Si", 0.5479, 0.2505, 0.9946], ["Si", 0.7831, 0.9773, 0.004], ["Si", 0.5382, 0.7553, 0.9983], ["Si", 0.7343, 0.5423, 0.0081], ["O", 0.5628, 0.1286, 0.8344], ["Si", 0.999, 0.8305, 0.5699], ["Si", 0.5117, 0.289, 0.5564], ["O", 0.911, 0.7869, 0.5322], ["O", 0.5428, 0.3366, 0.6031], ["Si", 0.7746, 0.2213, 0.9369], ["Sc", 0.7168, 0.6844, 0.7927], ["Sc", 0.4863, 0.8267, 0.8481], ["O", 0.5179, 0.0332, 0.7597], ["O", 0.6268, 0.1353, 0.4387], ["O", 0.8949, 0.4379, 0.7012], ["O", 0.2491, 0.0165, 0.5938], ["O", 0.1002, 0.3928, 0.667], ["O", 0.3967, 0.1947, 0.5658], ["O", 0.4878, 0.3002, 0.9515], ["Si", 0.2057, 0.203, 0.9068], ["O", 0.4334, 0.5528, 0.6142], ["Si", 0.5174, 0.8895, 0.7461], ["Si", 0.0348, 0.3006, 0.8405], ["O", 0.852, 0.5493, 0.7717], ["O", 0.16, 0.731, 0.7396], ["O", 0.2897, 0.4069, 0.774], ["Si", 0.5811, 0.9269, 0.5171], ["O", 0.281, 0.594, 0.8267], ["Si", 0.3486, 0.4882, 0.5122], ["Si", 0.8038, 0.4252, 0.8792], ["O", 0.689, 0.4476, 0.8481], ["O", 0.0664, 0.1411, 0.6813], ["O", 0.6373, 0.8934, 0.6264], ["Si", 0.851, 0.6435, 0.929], ["O", 0.9179, 0.0709, 0.7445], ["O", 0.3972, 0.7756, 0.5972], ["Si", 0.3573, 0.5306, 0.7886], ["O", 0.3178, 0.2969, 0.8951], ["O", 0.3819, 0.8485, 0.73], ["Si", 0.5593, 0.5212, 0.8524], ["O", 0.379, 0.8424, 0.8961], ["O", 0.4817, 0.2925, 0.7398], ["O", 0.1183, 0.6258, 0.4332], ["O", 0.8393, 0.0914, 0.6677], ["O", 0.9818, 0.6999, 0.9494], ["Si", 0.9263, 0.7777, 0.6625], ["Si", 0.3401, 0.2801, 0.7543], ["Si", 0.5435, 0.463, 0.6284], ["O", 0.1442, 0.2596, 0.9486], ["O", 0.6493, 0.9355, 0.8768], ["O", 0.2482, 0.2514, 0.7162], ["O", 0.9899, 0.4448, 0.4677], ["O", 0.1846, 0.6451, 0.975], ["O", 0.4821, 0.4751, 0.8926], ["O", 0.8187, 0.2918, 0.7638], ["Si", 0.6472, 0.8084, 0.6674], ["O", 0.5354, 0.7883, 0.527], ["O", 0.213, 0.449, 0.5251], ["O", 0.5486, 0.0019, 0.5589], ["O", 0.2549, 0.222, 0.6354], ["O", 0.2538, 0.0616, 0.9072], ["O", 0.7536, 0.3623, 0.9216], ["O", 0.8161, 0.3026, 0.6249], ["Si", 0.3376, 0.1286, 0.6071], ["O", 0.3033, 0.8677, 0.5306], ["Si", 0.7998, 0.4362, 0.603], ["O", 0.1436, 0.5979, 0.8946], ["O", 0.0481, 0.6622, 0.8221], ["Si", 0.4138, 0.6846, 0.6372], ["O", 0.809, 0.548, 0.9639], ["O", 0.108, 0.0961, 0.4353], ["O", 0.9974, 0.6465, 0.6764], ["O", 0.9132, 0.2508, 0.5252], ["Si", 0.7765, 0.3049, 0.5217], ["O", 0.5653, 0.8014, 0.7845], ["O", 0.9269, 0.502, 0.6187], ["O", 0.7277, 0.9359, 0.5087], ["O", 0.3917, 0.4933, 0.4621], ["O", 0.8692, 0.5588, 0.8882], ["O", 0.6639, 0.2468, 0.6869], ["Si", 0.9853, 0.494, 0.6656], ["Si", 0.1411, 0.5716, 0.8441], ["O", 0.3641, 0.6283, 0.5289], ["O", 0.7712, 0.7619, 0.9174], ["O", 0.7831, 0.7507, 0.6735], ["Si", 0.5817, 0.3514, 0.7094], ["O", 0.1083, 0.4282, 0.8358], ["O", 0.5969, 0.6654, 0.8518], ["Si", 0.2978, 0.7251, 0.7228], ["O", 0.7953, 0.0931, 0.8167], ["O", 0.601, 0.6212, 0.4389], ["O", 0.7808, 0.4282, 0.5529], ["O", 0.0113, 0.218, 0.7994], ["O", 0.5081, 0.4323, 0.676], ["Si", 0.6772, 0.8753, 0.9253], ["O", 0.7502, 0.3246, 0.4709], ["O", 0.1129, 0.0756, 0.9896], ["O", 0.2134, 0.2646, 0.4739], ["O", 0.9262, 0.8142, 0.6134], ["O", 0.6183, 0.8846, 0.7091], ["O", 0.6728, 0.1236, 0.6134], ["O", 0.3742, 0.6188, 0.7489], ["Si", 0.8146, 0.4301, 0.7441], ["O", 0.6694, 0.4483, 0.734], ["O", 0.9349, 0.9394, 0.4651], ["O", 0.7399, 0.1467, 0.8945], ["Si", 0.4523, 0.0786, 0.8028], ["Si", 0.3999, 0.7596, 0.546], ["O", 0.641, 0.2421, 0.5355], ["Si", 0.4021, 0.3867, 0.923], ["O", 0.4504, 0.0614, 0.6319], ["Si", 0.8437, 0.8545, 0.4932], ["O", 0.3478, 0.1796, 0.7916], ["O", 0.1382, 0.7788, 0.5806], ["Si", 0.2796, 0.9203, 0.9209], ["O", 0.1048, 0.2078, 0.8706], ["Sc", 0.0779, 0.3395, 0.5073], ["Si", 0.1277, 0.6945, 0.9315], ["O", 0.8992, 0.3352, 0.8574], ["Si", 0.1639, 0.2543, 0.6746], ["O", 0.3946, 0.9597, 0.8237], ["Si", 0.9544, 0.0499, 0.6957], ["O", 0.5428, 0.7047, 0.6622], ["O", 0.7363, 0.981, 0.9542], ["O", 0.3066, 0.6935, 0.6722], ["O", 0.6845, 0.5125, 0.6232], ["O", 0.9162, 0.2045, 0.9513], ["Si", 0.6908, 0.079, 0.8537], ["O", 0.4904, 0.4958, 0.8083], ["O", 0.6794, 0.1955, 0.9759], ["O", 0.4583, 0.4022, 0.5302], ["O", 0.3149, 0.9319, 0.9704], ["O", 0.8445, 0.7879, 0.7815], ["O", 0.5604, 0.8175, 0.9508], ["Sc", 0.9937, 0.6969, 0.7664], ["O", 0.9761, 0.9002, 0.6881], ["O", 0.3262, 0.4703, 0.9554], ["Si", 0.7474, 0.1931, 0.6491], ["O", 0.1537, 0.8354, 0.9204], ["O", 0.5033, 0.9718, 0.4763], ["O", 0.8808, 0.8639, 0.9965], ["O", 0.0587, 0.9609, 0.5518], ["Si", 0.8815, 0.1657, 0.7815], ["Si", 0.5751, 0.0161, 0.6081], ["O", 0.6187, 0.6291, 0.9957], ["O", 0.7905, 0.744, 0.4654], ["Si", 0.1986, 0.9113, 0.5637]]}, "definitions": "The barrier for holes is the channel's valence edge less the insulator's, and that for electrons is the insulator's conduction edge less the channel's. By our own rule, the glass's valence edge passes over one filled level for every 20 anions, which in oxides usually puts it 0.2 to 0.7 eV under the highest, and with nitrogen can put it further. Its conduction edge passes over up to as many empty levels that are spread over fewer than ten atoms.", "run_times": ["r²SCAN and HSE06 on the channel's crystal in our DFT code (8 atoms): 26 s on 16 vCPUs (Intel Xeon).", "melt, quench and vibrations of the glass with PET-MAD, 6 runs (115 atoms): 929 to 3,135 s each on 4 vCPUs (AMD EPYC, Intel Xeon).", "r²SCAN relaxation of the glass in our DFT code, 6 runs (115 atoms): 183 to 496 s each on 16 vCPUs (AMD EPYC, Intel Xeon).", "levels of the glass in our DFT code, once with HSE06 and twice with dielectric-dependent PBE0, 6 runs (115 atoms): 244 to 432 s each on 16 vCPUs (AMD EPYC, Intel Xeon).", "melt and quench of the insulator on the channel with PET-MAD, 10 runs (231 atoms): 555 to 1,466 s each on 16 vCPUs (AMD EPYC, Intel Xeon).", "r²SCAN relaxation of the stack in our DFT code, 10 runs (231 atoms): 99 to 175 s each on 16 vCPUs (AMD EPYC, Intel Xeon)."]}